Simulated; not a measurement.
{"formula": "SrV6O11", "space_group": "P6_3/mmc", "property": "surface energy and work function", "of": {"face": "(1 0 -1 0)", "terminations": ["Sr (out of SrVO4), with O at 0.16 Å beneath it as cut", "VO4 (out of SrVO4), with 4 V at 0.81 Å beneath it as cut"]}, "method": {"name": "r²SCAN on a slab", "program": "dft", "known_error": "In our r²SCAN tests on four faces of Fe and Ni, work functions were 0.25 to 1.0 eV too low, and Fe's mean surface energy matched measurement; other magnets' are untested."}, "notes": ["Those differ slightly, which adds to the error of any difference between the runs, and can by itself fail a check.", "The slab was started in the crystal's magnetic order, and no other was tried at the face.", "The surface stress is rough: in our test on one face of a metal, it went from 0.8 to 1.9 N/m with the mesh and the thickness.", "The moments are sizes, for each element's outermost atoms, however deep those lie. Each is within a sphere whose radius is about 0.4 of its atom's shortest bond, so a change in that bond at the face changes the value by that alone.", "The cut shares one plane's atoms unevenly between the two sides, and a face that ends in a whole plane can have very different values.", "The cut breaks 14.6 V–O (1.83 to 2.02 Å) and 7.9 Sr–O (2.73 to 2.90 Å) bonds per nm², for the two new faces together.", "The slab's two sides differ, so its energy and stress are their means, and any pair of numbers is in the order of the terminations.", "The slab's atoms weren't shaken in DFT, so any distortion that orders the orbitals at the face may have been missed. In our tests with a U on six faces whose ions have a choice of orbitals, shaking lowered two surface energies, by 12 and 23%.", "The slab is bare and stoichiometric. A learned potential (PET-OMat) chose its cut and starting positions, from which r²SCAN relaxed it, with its middle held. A reconstruction may have been missed, and no other thickness was tried.", "The remaining notes are on the crystal's structure and ground state.", "Without a U, r²SCAN can turn an insulating oxide or halide with moments into a metal.", "r²SCAN can give a metal moments that are too large, or that the real one lacks, and can choose the wrong order."], "caution": "Some of these results are doubtful; see the notes after them.", "structure": {"cell": {"a": 5.785, "c": 13.054}, "sites": [["Sr", "2c", "1/3", "2/3", 0.25], ["V", "2d", "1/3", "2/3", 0.75], ["V", "4e", 0, 0, 0.1474], ["V", "6g", 0.5, 0, 0], ["O", "4f", "1/3", "2/3", 0.5864], ["O", "6h", 0.8495, 0.699, 0.25], ["O", "12k", 0.1721, 0.3442, 0.0811]], "relaxed_in": "r²SCAN", "starting_structure": "a calculated one from the Materials Project", "slab": {"atoms": 108, "thickness_A": 15.0, "surface_cell": {"a": 5.78, "b": 13.05, "gamma": 90.0}}}, "values": {"mean_surface_energy_J_per_m2": 1.59, "work_function_eV": [3.49, 3.81], "mean_tensile_surface_stress_averaged_over_directions_N_per_m": 1.3, "outer_atoms_move_out_from_slab_middle_A": [{"Sr": -0.25}, {"O": {"least": -0.03, "greatest": 0.1}, "V": -0.08}], "moment_within_spheres_of_topmost_atoms_μB": [{"V": 1.11}, {"V": 1.71}], "their_moment_within_spheres_in_the_crystal_μB": [{"V": 1.32}, {"V": 1.32}]}, "ground_state": {"method": "r²SCAN", "program": "dft", "energy_above_hull_meV_per_atom": 0, "magnetic_order": "ferromagnetic"}, "notes_on_the_results": {"notes": ["In r²SCAN+U (U = 1 eV on V) the crystal is a metal. Here it's relaxed and cut without the U, which our slabs keep only for closed shells, or for magnets with a clear gap. The slab's d or f electrons may still have settled in other orbitals than the crystal's, which isn't checked directly.", "Another cut of this face gives 1.57 J/m², as the mean of its two sides.", "The remaining notes are on the crystal's structure and ground state.", "Learned potentials relaxed some other structures of this formula and put them higher, and DFT didn't calculate them, so one may still be lower.", "The V ions lie on a symmetry axis and, by a rough count from the net moment, may have their d level partly filled, and no run started from a Jahn–Teller distortion that alternates from ion to ion. So r²SCAN could have missed a gap that needs such a distortion, or an order of the orbitals or charges."]}, "run_times": {"this_property": ["The learned potential PET-OMat, first guess at the structure, which DFT may not use (36 atoms): 9 s on 4 vCPUs (Intel Xeon).", "The learned potential PET-OMat, screening and relaxations of candidate slabs, 6 runs: from 8 s (at most 96 atoms) to 7.3 min (at most 163 atoms, 7 faces) on 16 vCPUs (Intel Xeon), summing to 15 min.", "r²SCAN relaxation in a fixed cell, 3 runs (spin-polarised, cell with vacuum): from 86 s (36 atoms, 49 k-points, 8 steps) to 8.2 min (108 atoms, 21 k-points, 8 steps) on 16 vCPUs (AMD EPYC), summing to 17 min.", "r²SCAN single point, 6 runs (spin-polarised): from 36 s (36 atoms, 500 k-points) to 8.6 min (108 atoms, 50 k-points, cell with vacuum) on 16 vCPUs (AMD EPYC), summing to 26 min.", "r²SCAN single point, 2 runs (108 atoms, 40 k-points, spin-polarised, cell with vacuum): 7.5 to 11 min each on 32 vCPUs (AMD EPYC).", "r²SCAN relaxation in a fixed cell, unfinished (108 atoms, 21 k-points, spin-polarised, cell with vacuum): 10 h on 16 vCPUs (AMD EPYC).", "r²SCAN relaxation in a fixed cell, 2 runs (108 atoms, 21 k-points, spin-polarised, cell with vacuum): 7.3 h (13 steps) and 9.2 h (18 steps) on 16 vCPUs (AMD EPYC).", "Together these used 450 vCPU-hours.", "These runs were for 6 cuts of its faces together."]}}